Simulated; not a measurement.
{"formula": "Ba3ScB9O18", "space_group": "P6_3/m", "property": "relaxed structure and formation energy", "method": {"name": "r²SCAN", "program": "dft", "known_error": "On oxides and halides in our tests, it missed measured formation enthalpies by 0.07 eV per atom and volumes by 1% on average. Its competing phases and elements may have used any of our builds. Put on one zero, their energies agreed within 0.13 meV per atom in nine of ten, but about one magnetic run in fifty ended in another state."}, "notes": ["A learned potential took the relaxation's first steps, and DFT finished it. No distortion of lower symmetry was looked for, except any that an order of spins or orbitals brings, so the crystal may be unstable against one.", "The hull is built from a list of measured and predicted phases of these elements, in the same method. Most of those were relaxed by a learned potential and then loosely by DFT, which in a few left the potential's cell as it was.", "In our tests the cohesive energies of 22 transition metals missed by 0.4 eV per atom on average, and a compound carries its elements' errors in proportion.", "A label such as Ba1 counts that element's sites, in the structure's order.", "The formation energy is relative to bcc Ba, hcp Sc (ferromagnetic in r²SCAN, unlike the real metal; the moments lower that metal by about 40 meV per Sc atom), α-rhombohedral B and O₂ molecules.", "Our list of phases has no other structure of this formula, so none was compared.", "The gap in r²SCAN is typically 20 to 30% too narrow, by our tests."], "values": {"formation_energy_eV_per_atom": -2.924, "energy_above_hull_meV_per_atom": 1, "cohesive_energy_eV_per_atom": 6.7, "band_gap_eV": 5.97, "gap_is_direct": false, "least_direct_gap_eV": 6.01, "density_g_per_cm3": 3.83, "volume_Å3_per_atom": 11.77, "magnetic_order": "none", "dimensions_of_bonding": 3, "is_polar": false, "nearest_neighbours_Å": {"B–O": 1.32, "Sc–O": 2.12, "Ba–O": 2.7}, "neighbours": {"Ba1": "12 O (3 at 2.73, 3 at 2.87 and 6 at 3.29 Å) [distorted BaO₁₂ anticuboctahedron]", "Ba2": "9 O (3 at 2.70, 3 at 2.95 and 3 at 2.97 Å) [3 more O at 3.64 Å]", "Sc": "6 O at 2.12 Å [ScO₆ octahedron]", "B1 and B2": "3 O at 1.32 to 1.41 Å", "O1": "1 B at 1.32 Å and 3 Ba (2 at 2.70 and 1 at 2.73 Å)", "O2 and O4": "2 B at 1.40 to 1.41 Å (124° apart) and 1 Ba at 2.87 to 2.95 Å", "O3": "1 B at 1.32 Å, 1 Sc at 2.12 Å (B–O–Sc 125°) and 2 Ba at 2.97 and 3.29 Å"}, "shortest_distances_of_other_pairs_Å": {"Ba–B": 3.21}, "lowest_mixture_of_other_formulas": [{"formula": "BaB4O7", "space_group": "Pnma", "share_of_atoms": 0.664, "formation_energy_eV_per_atom": -2.807, "structure_is_from": "the Materials Project"}, {"formula": "Ba2Sc2(B2O5)(BO3)2", "space_group": "C2/c", "share_of_atoms": 0.263, "formation_energy_eV_per_atom": -3.159, "structure_is_from": "the Materials Project"}, {"formula": "Ba3Sc(BO3)3", "space_group": "P6_3cm", "share_of_atoms": 0.074, "formation_energy_eV_per_atom": -3.155, "structure_is_from": "the Materials Project"}], "energy_above_that_mixture_meV_per_atom": 1}, "structure": {"cell": {"a": 7.165, "c": 16.418}, "sites": [["Ba", "2a", 0, 0, 0.25], ["Ba", "4f", "1/3", "2/3", 0.1268], ["Sc", "2b", 0, 0, 0], ["B", "6h", 0.4947, 0.115, 0.25], ["B", "12i", 0.1691, 0.4447, 0.5787], ["O", "6h", 0.0844, 0.4163, 0.25], ["O", "6h", 0.4564, 0.2894, 0.25], ["O", "12i", 0.012, 0.2413, 0.5781], ["O", "12i", 0.1199, 0.6116, 0.5785]], "relaxed_in": "r²SCAN", "before_relaxation": {"source": "a calculated one from the Materials Project", "space_group": "P6_3/m", "cell": {"a": 7.24, "c": 16.914}, "sites": [["Ba", "2a", 0, 0, 0.25], ["Ba", "4f", "1/3", "2/3", 0.1286], ["Sc", "2b", 0, 0, 0], ["B", "6h", 0.4958, 0.1158, 0.25], ["B", "12i", 0.1711, 0.445, 0.5785], ["O", "6h", 0.0831, 0.4165, 0.25], ["O", "6h", 0.4567, 0.289, 0.25], ["O", "12i", 0.0154, 0.2421, 0.5769], ["O", "12i", 0.1198, 0.6099, 0.5791]]}}, "notes_on_the_results": {"notes": ["Through its 12 O, Ba1 shares faces with 2 Sc, edges with 6 Ba and 3 B, and corners with 9 B. Through its 9 O, Ba2 shares a face with 1 Ba, edges with 3 Ba and 3 B, and corners with 3 Sc and 6 B. Through its 6 O, Sc shares faces with 2 Ba, and corners with 6 Ba and 6 B. Through its 3 O, B1 shares an edge with 1 Ba, and corners with 3 Ba and 2 B (B–O–B 124°). Through its 3 O, B2 shares an edge with 1 Ba, and corners with 2 Ba, 1 Sc and 2 B (B–O–B 124°).", "The relaxed crystal is itself among the listed phases, one from the Materials Project, and the Materials Project or the COD lists a sample in its space group.", "No moments survive from a start with parallel spins.", "The band gap is indirect, from K to Γ. The least direct gap lies at a point near k = (0.41, 0.15, 0). Here k is in the reciprocal axes of the conventional cell."]}, "run_times": {"relaxation_and_ground_state": ["The learned potential PET-MAD, first guess at the structure, which DFT may not use (62 atoms): 12 s on 4 vCPUs (AMD EPYC).", "r²SCAN single point, 2 runs (62 atoms): 18 s (81 k-points) and 27 s (32 k-points, spin-polarised) on 16 vCPUs (AMD EPYC).", "r²SCAN relaxation (62 atoms, 32 k-points, 5 steps): 20 s on 16 vCPUs (AMD EPYC).", "r²SCAN single point with band energies, 3 runs (62 atoms, 32 k-points): from 23 s (bands at 14 k-points) to 36 s (bands at 29 k-points) on 16 vCPUs (AMD EPYC), summing to 94 s.", "Together these used 43 vCPU-minutes."]}}